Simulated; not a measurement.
{"series": "Ru(C2H5)(CO)2*, on the clean faces of conductors", "what_changes": "the face", "about": "These values are gathered from the members' own records, and the series may have further members that aren't given here. A pair of members is compared in the methods that have both. The methods disagree on it if two put it in opposite orders, each by more than any stated margin, and it's otherwise too close to tell if one is within that margin. Signs are counted likewise. A percentage is null where the mean size is within the margin. Agreement between methods doesn't show that they're right.", "quantities": [{"quantity": "the energy of Ru(solid) + 4 CH4(g) + 2 H2O(g) → Ru(C2H5)(CO)2* + 7.5 H2(g), in eV", "methods_and_checks": ["Plane-wave PAW DFT. rev-vdW-DF2 made the structures and vibrations, from starts that learned potentials proposed, and r²SCAN+rVV10, optB88-vdW and RPBE are single points on those structures. optB88-vdW is close kin to rev-vdW-DF2, so their agreement shows little, and RPBE has no dispersion, so it binds large fragments too weakly. A star marks what is adsorbed. Each fragment is alone in its cell on a clean face, where a film that grows is crowded and rough. Energies are electronic, with no zero-point energy unless they say so. Against 9 binding energies of H, O and small molecules on Ru, Rh and Ir, derived from measurements, the mean absolute error was 0.33 eV (29% of the mean size) in rev-vdW-DF2, 0.49 (43%) in r²SCAN+rVV10, 0.33 (29%) in optB88-vdW and 0.29 (25%) in RPBE. In rev-vdW-DF2, all of them were too strong. RPBE's error is mostly that of NH₃ and two alkanes, which it binds too weakly or not at all. In rev-vdW-DF2, 7 differences between them of over 0.2 eV (0.61 on average) were 25% off, and 100% had the right sign. So rev-vdW-DF2 missed our pass mark (0.2 eV and 25%, with differences under 50% off and 85% right in sign). Trends between faces are barely tested. No measured case had a halogen, a precursor or a large ligand, or was on Mo or a compound. In all 26 whole reactions that were checked against tabulated enthalpies (of metal halides, carbonyls and RuO₄), all four methods put the way from the gaseous precursor to the film too far uphill, by a mean 1.6 to 1.9 eV a molecule (47% to 57% of the mean size). Their spread doesn't show this error, and how it's shared among the steps is unknown."], "members": [{"member": "Ru(0001)", "rev-vdW-DF2": 3.56, "r²SCAN+rVV10": 3.87, "optB88-vdW": 3.37, "RPBE": 4.96}, {"member": "Ru(10-11)", "note": "In DFT 2 of its 6 starts didn't stay whole, and the lowest of those became Ru(C2H5)(CO)* + CO*, so this minimum may be a high and short-lived one, whose energy is no guide to how strongly the face binds it.", "rev-vdW-DF2": 2.82, "r²SCAN+rVV10": 2.99, "optB88-vdW": 2.77, "RPBE": 4.57}, {"member": "Ru(10-15)", "rev-vdW-DF2": 2.45, "r²SCAN+rVV10": 2.64, "optB88-vdW": 2.36, "RPBE": 4.31}], "agreement": {"margin": 0.05, "all methods but RPBE": {"on_each_member's_sign": {"agree": 3, "disagree": 0}, "on_each_pair's_order": {"agree": 3, "disagree": 0}}, "all methods": {"on_each_member's_sign": {"agree": 3, "disagree": 0}, "on_each_pair's_order": {"agree": 3, "disagree": 0}}, "r²SCAN+rVV10 against rev-vdW-DF2": {"on_each_member's_sign": {"agree": 3, "disagree": 0}, "on_each_pair's_order": {"agree": 3, "disagree": 0}, "mean_difference": 0.223, "mean_absolute_difference_as_percent_of_the_mean_size": 7.6, "mean_absolute_difference_in_changes_between_members_as_percent_of_their_mean_size": 12.6}, "optB88-vdW against rev-vdW-DF2": {"on_each_member's_sign": {"agree": 3, "disagree": 0}, "on_each_pair's_order": {"agree": 3, "disagree": 0}, "mean_difference": -0.11, "mean_absolute_difference_as_percent_of_the_mean_size": 3.7, "mean_absolute_difference_in_changes_between_members_as_percent_of_their_mean_size": 12.6}, "RPBE against rev-vdW-DF2": {"on_each_member's_sign": {"agree": 3, "disagree": 0}, "on_each_pair's_order": {"agree": 3, "disagree": 0}, "mean_difference": 1.67, "mean_absolute_difference_as_percent_of_the_mean_size": 56.7, "mean_absolute_difference_in_changes_between_members_as_percent_of_their_mean_size": 41.4}}}]}